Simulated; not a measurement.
{"material": "amorphous In₃₅Sn₃₅Mg₃₀ oxide", "nominal_atomic_percent": {"In": 13.86, "Mg": 11.88, "O": 60.4, "Sn": 13.86}, "how_its_cells_were_made": "The learned potential PET-MAD-S 1.6 cooled 6 melts of about 101 atoms (starting temperature 3500 to 3900 K) at 77 to 260 K/ps, with its pressure corrected to DFT's, to 45% of their starting temperature, and then to 300 K in a few ps. VASP, in r²SCAN+rVV10 without spin, then relaxed each glass's atoms and volume at 0 K. Springs kept the hot anions from pairing. So fast a quench leaves more disorder than a real glass has, and the composition may really crystallise or unmix.", "cell": "Number 1 of 6. One cell's values scatter about the glass's.", "atoms_in_the_cell": {"In": 14, "Mg": 12, "O": 61, "Sn": 14}, "structure": {"method": "A learned potential's quench, last relaxed in r²SCAN+rVV10 by our DFT code.", "cubic_cell_side_angstrom": 10.883, "positions_angstrom": {"In": [[9.37, 3.76, 10.85], [5.99, 3.67, 6.59], [3.64, 1.05, 5.5], [8.01, 10.4, 3.21], [2.47, 6.19, 8.33], [8.42, 9.37, 8.7], [7.63, 6.03, 9.55], [9.99, 10.74, 0.72], [2.19, 0.06, 2.82], [0.48, 1.81, 5.16], [5.4, 0.71, 8.19], [5.76, 8.95, 5.04], [7.76, 0.88, 5.93], [0.12, 5.85, 4.89]], "Mg": [[0.03, 8.18, 2.88], [8.63, 3.46, 4.58], [2.23, 8.49, 0.96], [1.93, 3.45, 10.61], [7.9, 2.18, 1.87], [5.62, 5.91, 3.94], [7.93, 6.13, 6.07], [0.5, 9.22, 9.55], [5.44, 6.59, 7.46], [2.76, 0.26, 10.53], [7.96, 2.27, 8.55], [5.35, 8.24, 2.09]], "O": [[0.34, 4.36, 0.73], [8.18, 1.58, 3.88], [2.23, 5.98, 4.27], [2.0, 8.89, 2.97], [0.75, 7.23, 1.34], [5.94, 2.76, 8.51], [2.31, 2.89, 1.79], [7.49, 0.32, 8.11], [4.92, 1.03, 10.31], [6.23, 7.09, 5.76], [9.64, 5.15, 6.31], [3.36, 0.73, 7.56], [8.75, 3.89, 2.25], [1.22, 7.4, 9.49], [1.39, 4.61, 9.12], [9.76, 9.67, 2.48], [7.6, 0.35, 1.29], [8.8, 5.97, 0.57], [7.99, 2.87, 6.49], [9.96, 10.87, 9.43], [6.25, 5.01, 10.78], [1.11, 10.09, 0.41], [5.61, 1.49, 6.11], [0.62, 8.08, 5.05], [2.47, 2.81, 4.92], [9.64, 8.44, 10.23], [0.53, 1.23, 3.13], [4.44, 4.97, 2.3], [4.0, 7.55, 0.77], [2.91, 7.71, 6.8], [9.72, 6.71, 3.51], [9.95, 0.59, 6.34], [5.61, 2.35, 1.66], [5.97, 9.29, 0.38], [9.83, 2.84, 8.89], [4.47, 7.62, 3.84], [3.94, 1.17, 3.46], [3.83, 3.96, 10.52], [5.13, 9.43, 7.89], [4.16, 5.01, 7.08], [3.59, 10.5, 1.31], [5.93, 9.91, 3.02], [4.78, 4.07, 4.65], [0.75, 2.61, 7.07], [7.63, 2.68, 10.56], [1.09, 10.08, 7.83], [1.36, 5.3, 6.62], [10.7, 3.69, 4.16], [9.67, 5.49, 9.21], [6.6, 6.81, 2.4], [3.15, 9.41, 9.56], [1.61, 1.67, 9.85], [3.82, 9.72, 5.45], [4.4, 6.65, 9.23], [7.63, 9.83, 5.2], [9.52, 8.55, 7.13], [1.49, 10.8, 5.23], [9.93, 1.94, 1.05], [6.87, 7.87, 9.02], [7.49, 5.07, 4.39], [6.97, 5.34, 7.66]], "Sn": [[4.99, 8.53, 9.77], [10.84, 9.65, 6.16], [0.29, 3.03, 2.27], [2.97, 4.61, 5.56], [5.54, 0.18, 1.29], [10.61, 6.67, 10.67], [10.76, 4.37, 7.8], [4.03, 3.09, 2.85], [0.28, 1.26, 8.48], [5.64, 3.0, 10.49], [4.46, 5.68, 0.44], [2.7, 8.0, 4.65], [3.1, 9.61, 7.5], [8.25, 5.79, 2.56]]}}, "density": {"method": "The volume that VASP's r²SCAN+rVV10 gave after the learned potential's quench.", "known_error": "It was 4% from the measured density (root mean square) in 45 oxide glasses and dense films.", "g_per_cm3": 5.84}, "thermal_conductivity": {"method": "Calculated by the harmonic theory of Allen and Feldman, in r²SCAN+rVV10 without spin, by our plane-wave PAW DFT code. That relaxed the cell's atoms again at its volume, to 0.003 eV/Å, and found its force constants by perturbation theory, at 500 eV and Γ. They were interpolated to 4×4×4 wavevectors, with the long-ranged forces of the Born charges. A mode's diffusivity sums its couplings to the others by the heat flux, and we gave that sum's delta function a Gaussian's standard deviation of 1.1 meV, which is four spacings of the lower half of the modes. The modes have Bose–Einstein statistics, and the structure is frozen at every temperature. Anharmonicity, the long free paths of sound waves, any electrons' heat and a film's interfaces are left out.", "known_error": "It usually reads low, and it failed its check on films. For about 55 bulk oxide glasses at room temperature, it gave a median 0.8 of the measured value, and 0.65 to 1.1 for eight in ten. About a quarter of those were measured as diffusivities, which we multiplied by our own heat capacities. For 19 oxide and nitride films the median was 0.8 too, but that range was 0.5 to 1.6, and it predicted the changes between one laboratory's films no better than assuming none. In–Zn and In–Ga–Zn oxides read 0.45 to 0.75, and no oxide of Hf or Zr could be checked. Other temperatures are nearly unchecked, and the cold values can be much lower still, as Si₃N₄'s was at 100 K.", "at_300_k_w_per_m_k": 0.823, "along_x_y_and_z_at_300_k_w_per_m_k": [0.833, 0.804, 0.832], "by_temperature_w_per_m_k": {"100 K": 0.431, "150 K": 0.585, "200 K": 0.695, "250 K": 0.77, "300 K": 0.823, "400 K": 0.886, "500 K": 0.92, "600 K": 0.94}}, "dielectric_response": {"method": "Perturbation theory in r²SCAN+rVV10 by our DFT code, on a shifted 2×2×2 mesh, with the ions' part from the harmonic modes at Γ. One soft mode can dominate that part in a cell.", "known_error": "These weren't themselves checked against measurements. In 356 oxide cells both constants were a median 2% above those of a method in VASP, whose static constant erred by about 25% against measured oxides. That one was 1.6 to 1.8 times too high for five of nine films with much La or Zr, and only 0.4 to 0.6 of the four highest measured constants, those of Nb₂O₅, SrTa₂O₆, LaLuO₃ and a bismuth borate.", "electronic_dielectric_constant": 4.0, "static_dielectric_constant": 14.3, "mean_born_charges_e": {"In": 3.22, "Mg": 2.09, "O": -2.04, "Sn": 3.88}}, "notes_on_the_results": {"remarks": ["2 of the 6 melts showed Bragg peaks at first, and ended amorphous only when cooled again, faster."]}, "run_times": ["r²SCAN+rVV10 relaxation, perturbation theory with a field and Allen–Feldman sums in our DFT code (101 atoms): 628 s on 16 vCPUs (AMD EPYC)."]}